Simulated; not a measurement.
{"formula": "BeSnP2", "space_group": "I-42d", "property": "point defect", "of": {"defect": "Li on Be's site"}, "method": {"name": "DD-RSH-CAM supercell at one k-point, with the atoms held where r²SCAN left them after a search in PBEsol, and corrected for its size", "program": "VASP 6.6.1, with our DFT code for the band gap and the permittivities, and pydefect 0.10.1 for the correction", "known_error": "Four deep acceptors' levels were 0.4 to 1.2 eV deeper than measured."}, "notes": ["Charges from +1 to −1 were calculated, in a supercell of 48 atoms whose images lie 10.1 Å apart. There, at one mean-value k-point, away from Γ, VASP relaxed seven defect structures with PBEsol, and then, with r²SCAN, the best at each charge that the defect held. A relaxation stops, often at its first step in the second functional, once it is predicted to gain under 4 meV more in the first or 8 meV in the second, and that gain is counted. One that runs out of steps may have up to 50 meV left. The size correction (after Kumagai and Oba) uses a static permittivity of 11.7 to 11.8 by axis.", "Only the nearest neighbours are listed, so longer bonds may be left out.", "The remaining notes are on the crystal's structure and ground state.", "The gap in r²SCAN is typically 20 to 30% too narrow, by our tests."], "caution": "Some of these results are doubtful; see the notes after them.", "structure": {"cell": {"a": 5.408, "c": 10.874}, "sites": [["Be", "4a", 0, 0, 0], ["Sn", "4b", 0, 0, 0.5], ["P", "8d", 0.1986, 0.25, 0.125]], "relaxed_in": "r²SCAN", "starting_structure": "a calculated one from the Materials Project"}, "values": {"host_band_gap_eV": 1.7, "stable_charges": [0, -1], "transition_levels": [{"charges": "0/-1", "above_valence_band_eV": null, "below_conduction_band_eV": null}]}, "ground_state": {"method": "r²SCAN", "program": "our DFT code", "energy_above_hull_meV_per_atom": 5, "magnetic_order": "none"}, "notes_on_the_results": {"notes": ["VASP then ran DD-RSH-CAM on two of the defect's structures and on the perfect cell, with the atoms held. Those are the states that were stable in r²SCAN or might become so, and the hybrid hasn't tested any other charge. The valence-band top is the perfect cell's highest level, moved by r²SCAN's step from its k-point to the true top, and the gap of 1.7 eV is DD-RSH-CAM's by our DFT code. These values leave out spin–orbit coupling, which narrows the ground state's gap by 0.03 eV. DD-RSH-CAM's share of exact exchange falls from 100% at short range to 10% at long range, which is the inverse of the crystal's electronic permittivity, and is half way between at 0.4 Å.", "A carrier is widely spread in the hybrid. In so small a cell its exchange with itself and the size correction then make its level too deep, so that isn't settled. In our tests such acceptors came out 0.15 to 0.35 eV deeper than measured.", "As the Fermi level rises through the gap, the defect's charge goes from 0 to −1. (0/−1) isn't settled, and came out 0.14 eV above the valence-band top and 1.56 eV below the conduction-band bottom. No positive state was found to be stable in the gap.", "Counting from the valence-band top, the study from r²SCAN's energies, in HSE06's gap of 1.6 eV, has (0/−1) shallow, about 0.041 eV from the valence-band top by a hydrogen-like model.", "At a charge of −1, it has 4 P at 2.35 Å, where Be had 4 P at 2.20 Å. At a charge of 0, with one unpaired electron and 43% of the atoms' spin on two P, it has 4 P at 2.34 to 2.42 Å, where Be had 4 P at 2.20 Å.", "At a charge of 0 a carrier has a wide orbital, which in so small a cell gains up to 0.19 eV too much by exchange with itself, so it may be bound that much less."]}, "run_times": {"this_property": ["Our DFT code, r²SCAN DFPT permittivity and Born charges with their ground state (8 atoms, 147 k-points, 8×8×8 k-mesh for the density and further k-points of its own for the field's response): 21 s on 16 vCPUs (AMD EPYC).", "Our DFT code, RPA@r²SCAN dielectric matrix at one q-point with its ground state (8 atoms, 4 k-points, 663 empty bands, 150 eV screening cutoff): 6 s on 16 vCPUs (AMD EPYC).", "Our DFT code, DD-RSH-CAM single point (8 atoms, 5×5×5 k-mesh): 25 s on 16 vCPUs (Intel Xeon).", "Our DFT code, DD-RSH-CAM's screened stand-in single point with band energies (8 atoms, 5×5×5 k-mesh, bands at 3 k-points): 56 s on 16 vCPUs (AMD EPYC).", "Our DFT code, r²SCAN single point (8 atoms, 75 k-points): 6 s on 4 vCPUs (Intel Xeon Platinum 8488C).", "Our DFT code, HSE06 single point with band energies (8 atoms, 5×5×5 k-mesh, bands at 3 k-points): 62 s on 16 vCPUs (AMD EPYC).", "Our DFT code, r²SCAN single point with band energies (8 atoms, 147 k-points, bands at 4 k-points): 7 s on 4 vCPUs (AMD EPYC).", "Our DFT code, r²SCAN DFPT Γ-point phonons, permittivity and Born charges with their ground state (8 atoms, 147 k-points, 8×8×8 k-mesh for the density and further k-points of its own for the field's response): 29 s on 16 vCPUs (AMD EPYC).", "pydefect, finite-size charge corrections, 8 runs: 2 to 3 s each on 4 vCPUs, summing to 18 s.", "Its runs, timed or not, include those on the perfect crystal, and the semilocal search for the defect's structures."]}}